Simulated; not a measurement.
{"formula": "Sc2RuCuGa4", "space_group": "Amm2", "property": "relaxed structure and formation energy", "method": {"name": "r²SCAN", "program": "dft", "known_error": "On alloys and other crystals with few anions or none in our tests, it missed measured formation enthalpies by 0.05 eV per atom and volumes by 1.5% on average. Its competing phases and elements may have used any of our builds. Put on one zero, their energies agreed within 0.13 meV per atom in nine of ten, but about one magnetic run in fifty ended in another state."}, "notes": ["A learned potential took the relaxation's first steps, and DFT finished it. No distortion of lower symmetry was looked for, except any that an order of spins or orbitals brings, so the crystal may be unstable against one.", "The hull is built from a list of measured and predicted phases of these elements, in the same method. Most of those were relaxed by a learned potential and then loosely by DFT, which in a few left the potential's cell as it was.", "In our tests the cohesive energies of 22 transition metals missed by 0.4 eV per atom on average, and a compound carries its elements' errors in proportion.", "The states at the Fermi level are averaged over about 0.1 eV.", "A label such as Sc1 counts that element's sites, in the structure's order.", "The formation energy is relative to hcp Sc (ferromagnetic in r²SCAN, unlike the real metal; the moments lower that metal by about 40 meV per Sc atom), hcp Ru, fcc Cu and α-Ga.", "Our list of phases has no other structure of this formula, so none was compared."], "values": {"formation_energy_eV_per_atom": -0.566, "energy_above_hull_meV_per_atom": 28, "cohesive_energy_eV_per_atom": 4.27, "band_gap_eV": 0.0, "states_at_fermi_level_per_eV_per_atom": 0.52, "unenhanced_sommerfeld_coefficient_mJ_per_K2_per_mol_of_atoms": 1.23, "density_g_per_cm3": 6.81, "volume_Å3_per_atom": 16.26, "magnetic_order": "none", "dimensions_of_bonding": 3, "is_polar": true, "nearest_neighbours_Å": {"Cu–Ga": 2.49, "Ru–Ga": 2.54, "Sc–Ru": 2.76, "Sc–Cu": 2.79}, "neighbours": {"Sc1": "3 Ru (1 at 2.76 and 2 at 2.93 Å), 10 Ga (4 at 2.92, 2 at 3.14 and 4 at 3.17 Å), 2 Cu at 3.52 Å and 2 Sc at 3.62 Å", "Sc2": "3 Cu (1 at 2.79 and 2 at 2.91 Å), 10 Ga (4 at 2.86, 2 at 3.07 and 4 at 3.17 Å), 2 Ru at 3.51 Å and 2 Sc at 3.62 Å", "Ru": "6 Ga (2 at 2.54 and 4 at 2.55 Å) and 3 Sc (1 at 2.76 and 2 at 2.93 Å)", "Cu": "6 Ga (2 at 2.49 and 4 at 2.51 Å) and 3 Sc (1 at 2.79 and 2 at 2.91 Å)", "Ga1": "1 Cu at 2.49 Å, 2 Ru at 2.55 Å, 2 Ga at 2.67 and 2.69 Å and 5 Sc (2 at 2.86, 1 at 3.14 and 2 at 3.17 Å) [2 more Ga at 3.13 Å]", "Ga2": "2 Cu at 2.51 Å, 1 Ru at 2.54 Å, 2 Ga at 2.55 and 2.67 Å and 5 Sc (2 at 2.92, 1 at 3.07 and 2 at 3.17 Å) [2 more Ga at 3.13 Å]"}, "shortest_distances_of_other_pairs_Å": {"Ru–Cu": 3.95}, "lowest_mixture_of_other_formulas": [{"formula": "ScRuGa3", "space_group": "Pm-3m", "share_of_atoms": 0.625, "formation_energy_eV_per_atom": -0.614, "structure_is_by_analogy": true}, {"formula": "ScCuGa", "space_group": "Imm2", "share_of_atoms": 0.375, "formation_energy_eV_per_atom": -0.561, "structure_is_from": "Alexandria"}], "energy_above_that_mixture_meV_per_atom": 28}, "structure": {"cell": {"a": 6.569, "b": 4.073, "c": 9.725}, "sites": [["Sc", "2a", 0, 0, 0], ["Sc", "2b", 0.5, 0, 0.1553], ["Ru", "2a", 0, 0, 0.2837], ["Cu", "2b", 0.5, 0, 0.8688], ["Ga", "4c", 0.2045, 0, 0.7085], ["Ga", "4c", 0.3062, 0, 0.4426]], "relaxed_in": "r²SCAN", "before_relaxation": {"source": "a calculated one from the Open Quantum Materials Database", "space_group": "Amm2", "cell": {"a": 6.591, "b": 4.119, "c": 9.774}, "sites": [["Sc", "2a", 0, 0, 0], ["Sc", "2b", 0.5, 0, 0.1576], ["Ru", "2a", 0, 0, 0.2833], ["Cu", "2b", 0.5, 0, 0.8719], ["Ga", "4c", 0.2048, 0, 0.7091], ["Ga", "4c", 0.3049, 0, 0.4451]]}}, "notes_on_the_results": {"notes": ["No lower state came from starting with parallel or opposed spins."]}, "run_times": {"relaxation_and_ground_state": ["The learned potential PET-MAD, first guess at the structure, which DFT may not use (8 atoms): 8 s on 4 vCPUs (Intel Xeon).", "r²SCAN single point, 9 runs (8 atoms): from 12 s (240 k-points, light settings) to 28 s (750 k-points) on 4 vCPUs (AMD EPYC), summing to 2.8 min.", "r²SCAN single point, 4 runs (16 atoms, spin-polarised, light settings): from 16 s (160 k-points) to 23 s (150 k-points) on 16 vCPUs (AMD EPYC), summing to 77 s.", "r²SCAN relaxation (8 atoms, 288 k-points, 6 steps): 12 s on 16 vCPUs (AMD EPYC).", "r²SCAN single point with band energies (8 atoms, 320 k-points, bands at 295 k-points): 16 s on 16 vCPUs (AMD EPYC).", "Together these used 40 vCPU-minutes."]}}